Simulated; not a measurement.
{"formula": "YBiNi2O6", "space_group": "R3", "property": "surface energy and band edges", "of": {"face": "(1 0 -1 1)", "terminations": ["half a plane of Bi, with O at 0.29 Å beneath it as cut", "half a plane of Bi, with O at 0.35 Å beneath it as cut"]}, "method": {"name": "r²SCAN+U (U = 2.4 eV on Ni) on a slab, with HSE06 for the band edges that are marked so", "program": "dft"}, "notes": ["The cut leaves half of one plane on each side, and a face that ends in a whole plane can have very different values.", "The cut breaks 11.1 Bi–O (2.11 to 2.15 Å) and 11.1 Ni–O (2.03 to 2.14 Å) bonds per nm², for the two new faces together.", "The slab's two sides differ, so its energy and stress are their means, and any pair of numbers is in the order of the terminations.", "With a U, the d or f electrons at a face may have several states, and no other was sought.", "The slab is bare and stoichiometric. A learned potential (PET-OMat) chose its cut and starting positions, from which r²SCAN+U relaxed it, with its middle held.", "The values leave out spin–orbit coupling.", "The remaining notes are on the crystal's structure and ground state.", "In our tests on oxides of divalent Mn or Ni, the gap in r²SCAN with a U was mostly too narrow, by up to 1.8 eV.", "r²SCAN+U can choose the wrong magnetic order, or give one to a crystal that really has none."], "caution": "Some of these results are doubtful; see the notes after them.", "values": {"mean_surface_energy_J_per_m2": null, "ionisation_energy_eV": null, "electron_affinity_eV": null}, "structure": {"cell": {"a": 5.374, "c": 14.348}, "sites": [["Y", "3a", 0, 0, 0], ["Bi", "3a", 0, 0, 0.4895], ["Ni", "3a", 0, 0, 0.2853], ["Ni", "3a", 0, 0, 0.7881], ["O", "9b", 0.0151, 0.3148, 0.8824], ["O", "9b", 0.0247, 0.6285, 0.0532]], "relaxed_in": "r²SCAN+U (U = 2.4 eV on Ni)", "starting_structure": "a calculated one from the Alexandria database", "slab": {"atoms": 100, "thickness_A": 22.1, "surface_cell": {"a": 5.37, "b": 10.06, "gamma": 90.0}}}, "ground_state": {"method": "r²SCAN+U", "program": "dft", "energy_above_hull_meV_per_atom": 28, "magnetic_order": "ferrimagnetic"}, "notes_on_the_results": {"notes": ["Those differ slightly, which adds to the error of any difference between the runs, and can by itself fail a check.", "The slab, or the cell that it's set against, may not have kept the crystal's state of spins and orbitals, since the slab has under a quarter of that cell's gap. So its figures are unreliable, and none is given as a value.", "The remaining notes are on the crystal's structure and ground state.", "Its opposed Ni moments are equal, as in an antiferromagnet, and it counts as ferrimagnetic only because no symmetry relates their sites."], "on_the_method": {"known_error": "None applies, since it gives no value."}}, "run_times": {"this_property": ["The learned potential PET-OMat, first guess at the structure, which DFT may not use (10 atoms): 11 s on 4 vCPUs (AMD EPYC).", "The learned potential PET-OMat, screening and relaxations of candidate slabs, 4 runs (at most 96 atoms): from 89 s (1 face) to 4.8 min (14 faces) on 16 vCPUs (AMD EPYC), summing to 12 min.", "r²SCAN+U single point, 2 runs (50 atoms, spin-polarised, cell with vacuum): 2.1 min (16 k-points) and 12 min (121 k-points) on 16 vCPUs.", "r²SCAN+U single point, 5 runs (spin-polarised): from 20 s (10 atoms, 96 k-points) to 50 s (20 atoms, 48 k-points) on 4 vCPUs (AMD EPYC), summing to 2.6 min.", "r²SCAN+U single point, 23 runs (spin-polarised): from 15 s (20 atoms, 56 k-points) to 8.1 min (60 atoms, 77 k-points, cell with vacuum) on 16 vCPUs (AMD EPYC), summing to 68 min.", "r²SCAN+U single point, 3 runs (spin-polarised, cell with vacuum): from 13 min (100 atoms, 60 k-points) to 19 min (120 atoms, 44 k-points) on 32 vCPUs (AMD EPYC), summing to 46 min.", "r²SCAN+U relaxation in a fixed cell, 5 runs (spin-polarised, cell with vacuum): from 44 s (30 atoms, 9 k-points, 7 steps) to 12 min (100 atoms, 15 k-points, 11 steps) on 16 vCPUs (AMD EPYC), summing to 24 min.", "r²SCAN+U single point with band energies, 2 runs (spin-polarised, cell with vacuum): 7.6 min (50 atoms, 110 k-points, bands at 38 k-points) and 9.8 min (100 atoms, 18 k-points, bands at 22 k-points) on 16 vCPUs (AMD EPYC).", "r²SCAN+U single point with band energies (10 atoms, 4×4×4 k-mesh, bands at 1 k-point, spin-polarised): 8 s on 4 vCPUs (AMD EPYC).", "HSE06 single point (10 atoms, 4×4×4 k-mesh, spin-polarised): 26 s on 16 vCPUs (AMD EPYC).", "HSE06 single point, 2 runs (spin-polarised, cell with vacuum): 3.6 min (30 atoms, 16 k-points) and 6.2 min (60 atoms, 6 k-points) on 16 vCPUs (AMD EPYC).", "Together these used 63 vCPU-hours.", "These runs were for 7 cuts of its faces together."]}}